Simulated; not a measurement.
{"series": "Responses to fields and strains: ZrO2 with 2n La on cation sites and n Mo on cation sites, in a cell of 32 formula units, stress-free", "what_changes": "the number n", "about": "These values are gathered from the members' own records, and the series may have further members that aren't given here. A pair of members is compared in the methods that have both. The methods disagree on it if two put it in opposite orders, each by more than any stated margin, and it's otherwise too close to tell if one is within that margin. Signs are counted likewise. A percentage is null where the mean size is within the margin. Agreement between methods doesn't show that they're right.", "quantities": [{"quantity": "the polar phase's mean static permittivity", "methods_and_checks": ["DFT, for one domain at 0 K, from structures that the learned potential PET-MAD proposed. Each functional has its own relaxations. Against measurements, the static permittivity of stress-free cells in r²SCAN+rVV10 had errors of −31 to +145% (8 values) in HfO2 and its alloys and −11 to +27% (6 values) in ZrO2 and its alloys."], "members": [{"member": "n = 0 (Zr32O64)", "r²SCAN+rVV10": 25.0, "r²SCAN": 25.8, "PBEsol": 26.4, "LDA": 24.5, "HSE06": 24.8}, {"member": "n = 1 (Zr29La2MoO64)", "r²SCAN+rVV10": 28.6, "r²SCAN": 28.9, "PBEsol": 29.7, "LDA": 27.3, "HSE06": 27.8}, {"member": "n = 2 (Zr26La4Mo2O64)", "r²SCAN+rVV10": 30.2, "r²SCAN": 32.0, "PBEsol": 31.4, "LDA": 31.4}], "agreement": {"margin": 0.3, "all methods": {"on_each_member's_sign": {"agree": 3, "disagree": 0}, "on_each_pair's_order": {"agree": 3, "disagree": 0}}, "r²SCAN against r²SCAN+rVV10": {"on_each_member's_sign": {"agree": 3, "disagree": 0}, "on_each_pair's_order": {"agree": 3, "disagree": 0}, "mean_difference": 0.967, "mean_absolute_difference_as_percent_of_the_mean_size": 3.5, "mean_absolute_difference_in_changes_between_members_as_percent_of_their_mean_size": 28.8}, "PBEsol against r²SCAN+rVV10": {"on_each_member's_sign": {"agree": 3, "disagree": 0}, "on_each_pair's_order": {"agree": 3, "disagree": 0}, "mean_difference": 1.23, "mean_absolute_difference_as_percent_of_the_mean_size": 4.4, "mean_absolute_difference_in_changes_between_members_as_percent_of_their_mean_size": 5.8}, "LDA against r²SCAN+rVV10": {"on_each_member's_sign": {"agree": 3, "disagree": 0}, "on_each_pair's_order": {"agree": 3, "disagree": 0}, "mean_difference": -0.2, "mean_absolute_difference_as_percent_of_the_mean_size": 3.6, "mean_absolute_difference_in_changes_between_members_as_percent_of_their_mean_size": 48.1}, "HSE06 against r²SCAN+rVV10": {"on_each_member's_sign": {"agree": 2, "disagree": 0}, "on_each_pair's_order": {"agree": 1, "disagree": 0}, "mean_difference": -0.5, "mean_absolute_difference_as_percent_of_the_mean_size": 1.9, "mean_absolute_difference_in_changes_between_members_as_percent_of_their_mean_size": 16.7}}}, {"quantity": "the polar phase's e33, in C/m²", "methods_and_checks": ["DFT, for one domain at 0 K, from structures that the learned potential PET-MAD proposed. Each functional has its own relaxations. Signs are for an axis along the polarisation, as counted from the fluorite structure. This quantity wasn't checked against measurements in HfO2 or ZrO2."], "members": [{"member": "n = 0 (Zr32O64)", "r²SCAN+rVV10": -1.66, "r²SCAN": -1.48, "PBEsol": -1.56, "LDA": -1.78, "HSE06": -1.41}, {"member": "n = 1 (Zr29La2MoO64)", "r²SCAN+rVV10": -2.25, "r²SCAN": -1.71, "PBEsol": -1.98, "LDA": -2.1, "HSE06": -1.46}, {"member": "n = 2 (Zr26La4Mo2O64)", "r²SCAN+rVV10": -2.16, "r²SCAN": -2.29, "PBEsol": -1.89, "LDA": -2.14}], "agreement": {"margin": 0.015, "all methods": {"on_each_member's_sign": {"agree": 3, "disagree": 0}, "on_each_pair's_order": {"agree": 2, "disagree": 1}}, "r²SCAN against r²SCAN+rVV10": {"on_each_member's_sign": {"agree": 3, "disagree": 0}, "on_each_pair's_order": {"agree": 2, "disagree": 1}, "mean_difference": 0.197, "mean_absolute_difference_as_percent_of_the_mean_size": 14.0, "mean_absolute_difference_in_changes_between_members_as_percent_of_their_mean_size": 113.6}, "PBEsol against r²SCAN+rVV10": {"on_each_member's_sign": {"agree": 3, "disagree": 0}, "on_each_pair's_order": {"agree": 3, "disagree": 0}, "mean_difference": 0.213, "mean_absolute_difference_as_percent_of_the_mean_size": 10.5, "mean_absolute_difference_in_changes_between_members_as_percent_of_their_mean_size": 28.8}, "LDA against r²SCAN+rVV10": {"on_each_member's_sign": {"agree": 3, "disagree": 0}, "on_each_pair's_order": {"agree": 2, "disagree": 1}, "mean_difference": 0.0167, "mean_absolute_difference_as_percent_of_the_mean_size": 4.8, "mean_absolute_difference_in_changes_between_members_as_percent_of_their_mean_size": 45.8}, "HSE06 against r²SCAN+rVV10": {"on_each_member's_sign": {"agree": 2, "disagree": 0}, "on_each_pair's_order": {"agree": 1, "disagree": 0}, "mean_difference": 0.52, "mean_absolute_difference_as_percent_of_the_mean_size": 26.6, "mean_absolute_difference_in_changes_between_members_as_percent_of_their_mean_size": 91.5}}}, {"quantity": "the polar phase's d33 with its plane clamped, in pm/V", "methods_and_checks": ["DFT, for one domain at 0 K, from structures that the learned potential PET-MAD proposed. Each functional has its own relaxations. Signs are for an axis along the polarisation, as counted from the fluorite structure. This quantity wasn't checked against measurements in HfO2 or ZrO2."], "members": [{"member": "n = 0 (Zr32O64)", "r²SCAN+rVV10": -4.43, "r²SCAN": -3.9, "PBEsol": -4.29, "LDA": -4.76, "HSE06": -3.56}, {"member": "n = 1 (Zr29La2MoO64)", "r²SCAN+rVV10": -6.63, "r²SCAN": -4.89, "PBEsol": -5.91, "LDA": -6.1, "HSE06": -3.96}, {"member": "n = 2 (Zr26La4Mo2O64)", "note": "Its own record lists a doubt. The polar phase's softest strain has a modulus of 53 GPa in r²SCAN+rVV10, 31 GPa in r²SCAN, 50 GPa in PBEsol and 46 GPa in LDA, so the constants d that involve it are uncertain.", "r²SCAN+rVV10": -6.99, "r²SCAN": -7.92, "PBEsol": -6.17, "LDA": -7.03}], "agreement": {"margin": 0.05, "all methods": {"on_each_member's_sign": {"agree": 3, "disagree": 0}, "on_each_pair's_order": {"agree": 3, "disagree": 0}}, "r²SCAN against r²SCAN+rVV10": {"on_each_member's_sign": {"agree": 3, "disagree": 0}, "on_each_pair's_order": {"agree": 3, "disagree": 0}, "mean_difference": 0.447, "mean_absolute_difference_as_percent_of_the_mean_size": 17.7, "mean_absolute_difference_in_changes_between_members_as_percent_of_their_mean_size": 104.3}, "PBEsol against r²SCAN+rVV10": {"on_each_member's_sign": {"agree": 3, "disagree": 0}, "on_each_pair's_order": {"agree": 3, "disagree": 0}, "mean_difference": 0.56, "mean_absolute_difference_as_percent_of_the_mean_size": 9.3, "mean_absolute_difference_in_changes_between_members_as_percent_of_their_mean_size": 26.6}, "LDA against r²SCAN+rVV10": {"on_each_member's_sign": {"agree": 3, "disagree": 0}, "on_each_pair's_order": {"agree": 3, "disagree": 0}, "mean_difference": 0.0533, "mean_absolute_difference_as_percent_of_the_mean_size": 5.0, "mean_absolute_difference_in_changes_between_members_as_percent_of_their_mean_size": 33.6}, "HSE06 against r²SCAN+rVV10": {"on_each_member's_sign": {"agree": 2, "disagree": 0}, "on_each_pair's_order": {"agree": 1, "disagree": 0}, "mean_difference": 1.77, "mean_absolute_difference_as_percent_of_the_mean_size": 32.0, "mean_absolute_difference_in_changes_between_members_as_percent_of_their_mean_size": 81.8}}}, {"quantity": "the tetragonal phase's mean static permittivity", "methods_and_checks": ["DFT, for one domain at 0 K, from structures that the learned potential PET-MAD proposed. Each functional has its own relaxations. Against measurements, the static permittivity of stress-free cells in r²SCAN+rVV10 had errors of −31 to +145% (8 values) in HfO2 and its alloys and −11 to +27% (6 values) in ZrO2 and its alloys."], "members": [{"member": "n = 0 (Zr32O64)", "r²SCAN+rVV10": 48.7, "r²SCAN": 56.8, "PBEsol": 51.5, "LDA": 40.2, "HSE06": 52.3}, {"member": "n = 1 (Zr29La2MoO64)", "r²SCAN+rVV10": 38.5, "r²SCAN": 43.8, "PBEsol": 44.2, "LDA": 37.8, "HSE06": 42.9}, {"member": "n = 2 (Zr26La4Mo2O64)", "note": "In every method the tetragonal cell has distorted with the cell's own period, and only 31 to 69% of the Hf and Zr that could have eight bonds keep them. That can halve its permittivity.", "r²SCAN+rVV10": 46.8, "r²SCAN": 37.9, "PBEsol": 50.4, "LDA": 34.4, "HSE06": 34.3}], "agreement": {"margin": 0.4, "all methods": {"on_each_member's_sign": {"agree": 3, "disagree": 0}, "on_each_pair's_order": {"agree": 2, "disagree": 1}}, "r²SCAN against r²SCAN+rVV10": {"on_each_member's_sign": {"agree": 3, "disagree": 0}, "on_each_pair's_order": {"agree": 2, "disagree": 1}, "mean_difference": 1.5, "mean_absolute_difference_as_percent_of_the_mean_size": 16.6, "mean_absolute_difference_in_changes_between_members_as_percent_of_their_mean_size": 166.7}, "PBEsol against r²SCAN+rVV10": {"on_each_member's_sign": {"agree": 3, "disagree": 0}, "on_each_pair's_order": {"agree": 3, "disagree": 0}, "mean_difference": 4.03, "mean_absolute_difference_as_percent_of_the_mean_size": 9.0, "mean_absolute_difference_in_changes_between_members_as_percent_of_their_mean_size": 28.4}, "LDA against r²SCAN+rVV10": {"on_each_member's_sign": {"agree": 3, "disagree": 0}, "on_each_pair's_order": {"agree": 2, "disagree": 1}, "mean_difference": -7.2, "mean_absolute_difference_as_percent_of_the_mean_size": 16.1, "mean_absolute_difference_in_changes_between_members_as_percent_of_their_mean_size": 114.7}, "HSE06 against r²SCAN+rVV10": {"on_each_member's_sign": {"agree": 3, "disagree": 0}, "on_each_pair's_order": {"agree": 2, "disagree": 1}, "mean_difference": -1.5, "mean_absolute_difference_as_percent_of_the_mean_size": 15.3, "mean_absolute_difference_in_changes_between_members_as_percent_of_their_mean_size": 165.7}}}, {"quantity": "the monoclinic phase's mean static permittivity", "methods_and_checks": ["DFT, for one domain at 0 K, from structures that the learned potential PET-MAD proposed. Each functional has its own relaxations. Against measurements, the static permittivity of stress-free cells in r²SCAN+rVV10 had errors of −31 to +145% (8 values) in HfO2 and its alloys and −11 to +27% (6 values) in ZrO2 and its alloys."], "members": [{"member": "n = 0 (Zr32O64)", "r²SCAN+rVV10": 19.8, "r²SCAN": 20.1, "PBEsol": 20.6, "LDA": 19.5, "HSE06": 19.2}, {"member": "n = 1 (Zr29La2MoO64)", "r²SCAN+rVV10": 21.5, "r²SCAN": 22.5, "PBEsol": 22.4, "LDA": 21.0, "HSE06": 21.7}, {"member": "n = 2 (Zr26La4Mo2O64)", "note": "In every method the monoclinic cell lies 36 to 44% of the way from the pure phase to the tetragonal phase, so its permittivity can be far from an undistorted one's.", "r²SCAN+rVV10": 31.9, "r²SCAN": 30.6, "PBEsol": 28.8, "LDA": 26.1, "HSE06": 28.0}], "agreement": {"margin": 0.3, "all methods": {"on_each_member's_sign": {"agree": 3, "disagree": 0}, "on_each_pair's_order": {"agree": 3, "disagree": 0}}, "r²SCAN against r²SCAN+rVV10": {"on_each_member's_sign": {"agree": 3, "disagree": 0}, "on_each_pair's_order": {"agree": 3, "disagree": 0}, "mean_difference": 0.0, "mean_absolute_difference_as_percent_of_the_mean_size": 3.6, "mean_absolute_difference_in_changes_between_members_as_percent_of_their_mean_size": 19.0}, "PBEsol against r²SCAN+rVV10": {"on_each_member's_sign": {"agree": 3, "disagree": 0}, "on_each_pair's_order": {"agree": 3, "disagree": 0}, "mean_difference": -0.467, "mean_absolute_difference_as_percent_of_the_mean_size": 6.6, "mean_absolute_difference_in_changes_between_members_as_percent_of_their_mean_size": 33.1}, "LDA against r²SCAN+rVV10": {"on_each_member's_sign": {"agree": 3, "disagree": 0}, "on_each_pair's_order": {"agree": 3, "disagree": 0}, "mean_difference": -2.2, "mean_absolute_difference_as_percent_of_the_mean_size": 9.0, "mean_absolute_difference_in_changes_between_members_as_percent_of_their_mean_size": 45.5}, "HSE06 against r²SCAN+rVV10": {"on_each_member's_sign": {"agree": 3, "disagree": 0}, "on_each_pair's_order": {"agree": 3, "disagree": 0}, "mean_difference": -1.43, "mean_absolute_difference_as_percent_of_the_mean_size": 6.4, "mean_absolute_difference_in_changes_between_members_as_percent_of_their_mean_size": 33.9}}}]}